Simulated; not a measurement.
{"formula": "PdInBi", "space_group": "F-43m", "property": "orbital make-up of the electronic states", "method": {"name": "r²SCAN, with Löwdin's projections of the states", "program": "our DFT code", "known_error": "In our tests on 61 crystals, our DFT code and VASP agreed within 0.05 eV on a centre and 1 point on a share nine times in ten, but another choice of orbitals often changes a share by 10 to 60% of itself, and typically moves a centre by 0.1 eV, or by 0.3 for an early metal's d and 0.7 for a metal's p."}, "notes": ["Our DFT code projects the states on free atoms' orbitals, made orthogonal by Löwdin's method, and our own script averages over energy, so counts and shares are approximate.", "A shell's centre is the mean energy of the middle 80% of its filled states, over all its element's atoms, and its marks are the means around their 10% and 90% points. Its count includes its share of the bonds, so a formally empty shell has one too.", "Energies are from the Fermi level, and states are counted down to −12 eV, or −17 for In 5s, In 5p, Bi 6s and Bi 6p. A shell may have gaps between its marks, so its centre is a mean and needn't be a level. Weight in a distant band can pull a mark far out, and the centre too.", "Densities of states are of both spins, and are converged to about 5%, except beside narrow peaks and in dips. Those at the Fermi level are averaged over about 0.1 eV, so beside a steep edge they take in its tail.", "The rest of the states lies in shells that aren't named, such as most elements' outer s, or in no orbital, as between the atoms. Most metals' empty p shells aren't projected on, so their neighbours' counts and shares take in part of that weight.", "These states are calculated without spin–orbit coupling, which would split Bi 6p and In 5p."], "structure": {"cell": {"a": 6.614}, "sites": [["Pd", "4a", 0, 0, 0], ["In", "4c", 0.25, 0.25, 0.25], ["Bi", "4d", 0.75, 0.75, 0.75]], "relaxed_in": "r²SCAN", "starting_structure": "a calculated one from the Alexandria database"}, "values": {"filled_shells": {"Pd 4d": {"electrons_per_atom": 9.3, "centre_eV": -3.4, "lower_mark_eV": -4.7, "upper_mark_eV": -2.1}, "In 5s": {"electrons_per_atom": 1.3, "centre_eV": -5.53, "lower_mark_eV": -7.6, "upper_mark_eV": -1.3}, "In 5p": {"electrons_per_atom": 1.8, "centre_eV": null, "lower_mark_eV": null, "upper_mark_eV": -0.7}, "Bi 6s": {"electrons_per_atom": 1.7, "centre_eV": -11.13, "lower_mark_eV": -12.2, "upper_mark_eV": -4.3}, "Bi 6p": {"electrons_per_atom": 3.1, "centre_eV": -3.41, "lower_mark_eV": -6.6, "upper_mark_eV": -0.7}}, "states_at_the_fermi_level_per_eV_per_atom": 0.36, "mean_states_per_eV_per_atom_in_ranges_from_the_fermi_level": {"−1.5 to 0 eV": 0.41, "−0.3 to 0 eV": 0.37, "0 to 0.3 eV": 0.36, "0 to 1.5 eV": 0.43}, "shares_at_the_fermi_level_percent": {"Bi 6p": 37, "In 5p": 21, "Pd 4d": 20, "In 5s": 14, "Bi 6s": 4, "the rest": 4}, "states_at_the_fermi_level_per_eV_per_atom_of_its_element": {"Pd 4d": 0.21, "In 5s": 0.15, "In 5p": 0.23, "Bi 6s": 0.043, "Bi 6p": 0.39}}, "ground_state": {"method": "r²SCAN", "program": "our DFT code", "energy_above_hull_meV_per_atom": 67, "magnetic_order": "none"}, "notes_on_the_results": {"notes": ["Part of In 5p lies far down, among the s bands, which pull its lower mark down to −10.7 eV, and can pull its centre too, which comes out at −3.68 eV, so neither is given as a value.", "Within 1.5 eV of the Fermi level the density of states, per eV and atom and averaged over about 0.1 eV, is highest (0.60) at +0.80 eV. Within 1.5 eV of the Fermi level it is lowest (0.13) at the upper end of that range."]}, "run_times": {"this_property": ["Our DFT code, r²SCAN single point with density of states (3 atoms, 9×9×9 k-mesh, 17×17×17 k-mesh for the density of states): 14 s on 4 vCPUs (AMD EPYC)."]}}